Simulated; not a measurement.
{"formula": "LaCuAsP", "space_group": "Imm2", "property": "optical response and colour of a metal", "method": {"name": "r²SCAN", "program": "dft", "known_error": "In our tests on 21 metals, its reflectance near 633 nm missed the measured one by 4 percentage points in the median, but by 19 to 28 in copper, TiN and AuAl₂, and in an earlier test by 38 in VN."}, "notes": ["The spectrum is that of independent particles, without local fields or spin–orbit coupling. The free electrons' damping isn't calculated, but taken as 0.1 eV. The transitions between bands are smeared by 0.1 eV, and their lifetimes, which would smooth peaks and dips, are left out.", "A reflectance is a flat surface's at normal incidence, and the colour is that of its mirror reflection in daylight. They and ε are means over polarisations. The film is free-standing and has that mean ε, and the sunlight is AM1.5G. The sphere is far smaller than the wavelength, and a value for a range is a mean over photon energy.", "r²SCAN puts the filled d bands of Cu too high, so any transitions from them begin too low, in a true metal by some tenths of an eV. r²SCAN misplaces the f levels of La, so the transitions from or to them are unreliable.", "The lowest plasmon is taken as the first energy at which ε₁ rises through zero with an ε₂ under 2, or under 5 if that zero is sharp. The strongest peak of energy loss can lie far higher. Over 8 eV ε₁ often grazes zero, so the plasmon can be many eV wide, and another zero could have counted. Its energy hasn't been tested against measurement."], "structure": {"cell": {"a": 4.07, "b": 4.213, "c": 9.532}, "sites": [["La", "2a", 0, 0, 0], ["Cu", "2b", 0, 0.5, 0.2403], ["As", "2a", 0, 0, 0.3711], ["P", "2a", 0, 0, 0.6189]], "relaxed_in": "r²SCAN", "starting_structure": "a calculated one from the Alexandria database"}, "values": {"unscreened_plasma_energy_of_free_electrons_eV": 2.75, "least_unscreened_plasma_energy_over_polarisations_eV": 2.49, "polarisation_of_plasmon_and_onset": "along a", "lowest_plasmon_eV": 15.3, "interband_onset_eV": null, "reflectance_percent": {"450 nm": 46, "550 nm": 43, "633 nm": 42, "650 nm": 42}, "permittivity_at_633_nm": {"ε1": 12, "ε2": 13}, "interband_ε2": {"0.5 eV": 20, "0.75 eV": 11, "1 eV": 8.5, "1.25 eV": 8.3, "1.5 eV": 9.2, "2 eV": 13, "3 eV": 16, "5 eV": 8.0}, "colour_CIELAB": {"L*": 72, "a*": 0, "b*": -2, "C*": 2}, "sunlight_absorbed_by_an_opaque_piece_percent": 58, "daylight_through_a_10_nm_film_percent": 29, "width_of_hyperbolic_range_eV": 0.0, "absorption_of_a_small_sphere_in_water_um2_per_um3": {"400 to 700 nm": 9.9, "700 to 1350 nm": 4.8}, "mean_interband_ε2_from_800_to_2500_nm": 10}, "ground_state": {"method": "r²SCAN", "program": "dft", "energy_above_hull_meV_per_atom": 62, "magnetic_order": "none"}, "notes_on_the_results": {"notes": ["The free electrons' plasma energy is 2.75 eV (2.9 along a, 2.8 along b and 2.5 along c). The plasmon is given for light polarised along a, where the crystal conducts best. That polarisation's ε₁ first rises through zero at 0.97 eV, but with an ε₂ of 7.4 that is too damped to count as a plasmon. The lowest zero that is sharp, or has little loss, is the plasmon at 15.30 eV.", "Up to 8 eV, the mean ε₂ of the transitions between bands has a local peak of 16 at 2.8 eV. For light polarised along a, the ε₂ of the transitions between bands is already over 1 at 0.3 eV, the lowest energy that is looked at, so no onset is given. A clear window, in which it stays under 1 just above the plasmon, is looked for only where the plasmon lies under 5 eV.", "At 633 nm, by axis, ε is 13 + 7.1i along a, 15 + 9.8i along b and 6.4 + 21i along c. Depending on the polarisation, it reflects 36% along a, 40% along b and 51% along c, a contrast of 15 points.", "Between 0.5 and 5 eV, a small sphere of it in water absorbs with its most prominent peak at 0.92 eV, where its cross-section for each volume is 7.0 μm² per μm³ and ε is −2.1 + 8.1i for the polarisation that absorbs most. By 5 eV that cross-section has risen further, to 53. The sphere's plasmon needs ε₁ near −3.5 and a small ε₂.", "From 5.51 eV to 6.57 eV, ε₁ is negative for one polarisation and positive for another, and that is the widest of several such stretches. But to count as hyperbolic it has to be larger in size than ε₂ in both, and no such range is 0.05 eV wide. Within that stretch it comes nearest at 6.08 eV, where ε is 1.7 + 7.1i along a, 2.1 + 7.3i along b and −2.5 + 8.6i along c."]}, "run_times": {"this_property": ["r²SCAN single point with independent-particle optics (4 atoms, 864 k-points, 63 bands, k·p interpolation between the k-points): 92 s on 4 vCPUs (Intel Xeon)."]}}